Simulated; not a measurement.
{"formula": "ZrTaFe", "space_group": "Imma", "property": "orbital make-up of the electronic states", "method": {"name": "r²SCAN, with Löwdin's projections of the states", "program": "our DFT code", "known_error": "In our tests on 61 crystals, our DFT code and VASP agreed within 0.05 eV on a centre and 1 point on a share nine times in ten, but another choice of orbitals often changes a share by 10 to 60% of itself, and typically moves a centre by 0.1 eV, or by 0.3 for an early metal's d and 0.7 for a metal's p."}, "notes": ["Our DFT code projects the states on free atoms' orbitals, made orthogonal by Löwdin's method, and our own script averages over energy, so counts and shares are approximate.", "A shell's centre is the mean energy of the middle 80% of its filled states, over all its element's atoms, and its marks are the means around their 10% and 90% points. Its count includes its share of the bonds, so a formally empty shell has one too.", "Energies are from the Fermi level, and states are counted down to −12 eV, or −17 for Zr 4d and Ta 5d. A shell may have gaps between its marks, so its centre is a mean and needn't be a level. Weight in a distant band can pull a mark far out, and the centre too.", "Densities of states are of both spins, and are converged to about 5%, except beside narrow peaks and in dips. Those at the Fermi level are averaged over about 0.1 eV, so beside a steep edge they take in its tail.", "The rest of the states lies in shells that aren't named, such as most elements' outer s, or in no orbital, as between the atoms. Most metals' empty p shells aren't projected on, so their neighbours' counts and shares take in part of that weight.", "These states are calculated without spin–orbit coupling, which would split Ta 5d.", "The remaining notes are on the crystal's structure and ground state.", "r²SCAN puts the magnetic metals Cr, Fe and Co too low in energy beside many of their compounds, so one that has been made can seem unstable, most of all where that element is among its competing phases.", "r²SCAN can give a metal moments that are too large, or that the real one lacks, and can choose the wrong order."], "structure": {"cell": {"a": 5.249, "b": 5.444, "c": 7.309}, "sites": [["Zr", "4e", 0, 0.25, 0.6203], ["Ta", "4a", 0, 0, 0], ["Fe", "4c", 0.25, 0.25, 0.25]], "relaxed_in": "r²SCAN", "starting_structure": "a calculated one from the Open Quantum Materials Database"}, "values": {"filled_shells": {"Zr 4d": {"electrons_per_atom": 3.1, "centre_eV": -1.75, "lower_mark_eV": -3.9, "upper_mark_eV": -0.4}, "Ta 5d": {"electrons_per_atom": 4.2, "centre_eV": -2.07, "lower_mark_eV": -3.9, "upper_mark_eV": -0.6}, "Fe 3d": {"electrons_per_atom": 6.7, "centre_eV": -2.4, "lower_mark_eV": -3.8, "upper_mark_eV": -0.9}}, "states_at_the_fermi_level_per_eV_per_atom": 0.58, "mean_states_per_eV_per_atom_in_ranges_from_the_fermi_level": {"−1.5 to 0 eV": 1.21, "−0.3 to 0 eV": 0.64, "0 to 0.3 eV": 0.76, "0 to 1.5 eV": 1.0}, "shares_at_the_fermi_level_percent": {"Zr 4d": 35, "Ta 5d": 28, "Fe 3d": 25, "the rest": 13}, "states_at_the_fermi_level_per_eV_per_atom_of_its_element": {"Zr 4d": 0.6, "Ta 5d": 0.48, "Fe 3d": 0.43}}, "ground_state": {"method": "r²SCAN", "program": "our DFT code", "energy_above_hull_meV_per_atom": 44, "magnetic_order": "antiferromagnetic"}, "notes_on_the_results": {"notes": ["Within 1.5 eV of the Fermi level the density of states, per eV and atom and averaged over about 0.1 eV, is highest (1.84) at −0.95 eV. It stays above half of that from −1.73 to −0.53 eV, which reaches beyond those 1.5 eV. Within 1.5 eV of the Fermi level it is lowest (0.56) at −0.05 eV."]}, "run_times": {"this_property": ["Our DFT code, r²SCAN single point with density of states (12 atoms, 245 k-points, 1,404-point k-mesh for the density of states, spin-polarised): 43 s on 16 vCPUs (AMD EPYC)."]}}